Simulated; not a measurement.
{"formula": "Hf4SnGeN2", "space_group": "P-6m2", "property": "electric field gradients and quadrupole couplings", "method": {"name": "r²SCAN", "program": "dft", "known_error": "In our tests on 74 crystals, 83 quadrupole couplings of various elements lay typically 10% from the measured ones, and within 25% four times in five, though small ones can be far off."}, "notes": ["The gradients are for atoms at rest. Vzz is the tensor's principal value of largest size. A coupling is the size of eQVzz/h, for the isotope's tabulated quadrupole moment Q (Stone, IAEA, INDC(NDS)-0833, 2021). A site's number counts its element's sites in the structure's order.", "Spin–orbit coupling is left out, which can move the gradients at and beside Hf and Sn. In our tests it moved some heavy elements' by next to nothing, and Bi's in Bi₂Se₃ by over half."], "caution": "Some of these results are doubtful; see the notes after them.", "values": {"sites": {"Hf1": {"Vzz_1e21_V_per_m2": 2.17, "asymmetry": 0.0, "isotope": "177Hf", "quadrupole_coupling_size_MHz": 177, "highest_NQR_line_MHz": 37.9}, "Hf2": {"Vzz_1e21_V_per_m2": 7.07, "asymmetry": 0.0, "isotope": "177Hf", "quadrupole_coupling_size_MHz": 576, "highest_NQR_line_MHz": 123}, "Sn": {"Vzz_1e21_V_per_m2": -23.1, "asymmetry": 0.0}, "Ge": {"Vzz_1e21_V_per_m2": -15.3, "asymmetry": 0.0, "isotope": "73Ge", "quadrupole_coupling_size_MHz": 72.5, "highest_NQR_line_MHz": 12.1}, "N": {"Vzz_1e21_V_per_m2": -0.24, "asymmetry": 0.0, "Vzz_axis": "along c", "isotope": "14N", "quadrupole_coupling_size_MHz": 0.12, "highest_NQR_line_MHz": 0.09}}}, "structure": {"cell": {"a": 3.249, "c": 13.904}, "sites": [["Hf", "2g", 0, 0, 0.3498], ["Hf", "2h", "1/3", "2/3", 0.1704], ["Sn", "1a", 0, 0, 0], ["Ge", "1d", "1/3", "2/3", 0.5], ["N", "2i", "2/3", "1/3", 0.261]], "relaxed_in": "r²SCAN", "starting_structure": "a calculated one from the Open Quantum Materials Database"}, "ground_state": {"method": "r²SCAN", "program": "dft", "energy_above_hull_meV_per_atom": 127, "magnetic_order": "none"}, "notes_on_the_results": {"notes": ["At N, a coarser mesh of k-points changes the gradient by 9%.", "By Löwdin's projections, N's p orbital along the axis of Vzz holds 1.39 electrons, and the two across it 1.38 each on average. These counts move charge from anions to cations, so they compare only between sites with like neighbours, and to about 0.03 electron. In our tests an imbalance of under 0.2 electron followed the gradient poorly.", "At Hf1, Hf2, Sn and Ge, a coarser mesh of k-points may change the gradient by up to a quarter, or by 0.04 × 10²¹ V/m² where it is small."]}, "run_times": {"this_property": ["r²SCAN single point with electric field gradients (8 atoms, 3,750 k-points): 33 s on 16 vCPUs (AMD EPYC).", "r²SCAN single point with electric field gradients (8 atoms, 2,000 k-points): 60 s on 4 vCPUs (AMD EPYC).", "r²SCAN single point (8 atoms, 900 k-points): 39 s on 4 vCPUs (AMD EPYC).", "Together these used 15 vCPU-minutes."]}}